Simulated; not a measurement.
{"formula": "CdZnGeSe4", "space_group": "I-4", "property": "relaxed structure and formation energy", "method": {"name": "r²SCAN+rVV10", "program": "dft"}, "notes": ["A learned potential took the relaxation's first steps, and DFT finished it. No distortion of lower symmetry was looked for, except any that an order of spins or orbitals brings, so the crystal may be unstable against one.", "The hull is built from a list of measured and predicted phases of these elements, in the same method. Most of those were relaxed by a learned potential and then loosely by DFT, which in a few left the potential's cell as it was.", "Our list of phases has no other structure of this formula, so none was compared.", "The gap in r²SCAN+rVV10 is typically 20 to 30% too narrow, by our tests."], "values": {"formation_energy_eV_per_atom": -0.557, "energy_above_hull_meV_per_atom": 20, "cohesive_energy_eV_per_atom": 3.11, "band_gap_eV": 1.32, "gap_is_direct": true, "least_direct_gap_eV": 1.32, "density_g_per_cm3": 5.36, "volume_Å3_per_atom": 25.08, "magnetic_order": "none", "dimensions_of_bonding": 3, "is_polar": false, "nearest_neighbours_Å": {"Ge–Se": 2.38, "Zn–Se": 2.48, "Cd–Se": 2.63}, "neighbours": {"Cd": "4 Se at 2.63 Å [CdSe₄ tetrahedron]", "Zn": "4 Se at 2.48 Å [ZnSe₄ tetrahedron]", "Ge": "4 Se at 2.38 Å [GeSe₄ tetrahedron]", "Se": "1 Ge at 2.38 Å, 1 Zn at 2.48 Å and 1 Cd at 2.63 Å"}, "shortest_distances_of_other_pairs_Å": {"Zn–Ge": 3.89, "Cd–Zn": 4.0, "Cd–Ge": 4.0}, "lowest_mixture_of_other_formulas": [{"formula": "Cd2GeSe4", "space_group": "I-4", "share_of_atoms": 0.5, "formation_energy_eV_per_atom": -0.551, "structure_is_by_analogy": true}, {"formula": "ZnSe", "space_group": "F-43m", "share_of_atoms": 0.286, "formation_energy_eV_per_atom": -0.828, "structure_is_from": "the Materials Project"}, {"formula": "GeSe2", "space_group": "I-42d", "share_of_atoms": 0.214, "formation_energy_eV_per_atom": -0.301, "structure_is_from": "the Materials Project"}], "energy_above_that_mixture_meV_per_atom": 20}, "structure": {"cell": {"a": 5.507, "c": 11.579}, "sites": [["Cd", "2a", 0, 0, 0], ["Zn", "2c", 0, 0.5, 0.25], ["Ge", "2d", 0, 0.5, 0.75], ["Se", "8g", 0.2109, 0.2279, 0.626]], "relaxed_in": "r²SCAN+rVV10", "before_relaxation": {"source": "a calculated one, made by putting other elements into a structure from the Materials Project or the Crystallography Open Database and relaxing it with the learned potential PET-OMat", "space_group": "I-4", "cell": {"a": 5.603, "c": 11.877}, "sites": [["Cd", "2a", 0, 0, 0], ["Zn", "2c", 0, 0.5, 0.25], ["Ge", "2d", 0, 0.5, 0.75], ["Se", "8g", 0.2126, 0.2294, 0.6271]]}}, "notes_on_the_results": {"notes": ["Through its 4 Se, Cd shares corners with 4 Zn and 4 Ge. Through its 4 Se, Zn shares corners with 4 Cd and 4 Ge. Through its 4 Se, Ge shares corners with 4 Cd and 4 Zn.", "The formation energy is relative to hcp Cd, hcp Zn, diamond Ge and trigonal Se.", "No moments survive from a start with parallel spins.", "The band gap is direct, at Γ."], "on_the_method": {"known_error": "On compounds with a large volume per atom in our tests, it missed measured formation enthalpies by 0.06 eV per atom and volumes by 1.7% on average. Its competing phases and elements may have used any of our builds. Put on one zero, their energies agreed within 0.13 meV per atom in nine of ten, but about one magnetic run in fifty ended in another state."}}, "run_times": {"relaxation_and_ground_state": ["The learned potential PET-MAD, first guess at the structure, which DFT may not use (7 atoms): 7 s on 4 vCPUs (AMD EPYC).", "r²SCAN+rVV10 single point, 2 runs (7 atoms): 8 s (245 k-points) and 13 s (4×4×4 k-mesh, spin-polarised) on 4 vCPUs.", "r²SCAN+rVV10 relaxation (7 atoms, 4×4×4 k-mesh, 6 steps): 18 s on 4 vCPUs (AMD EPYC).", "r²SCAN+rVV10 single point with band energies, 2 runs (7 atoms, 4×4×4 k-mesh): 9 s (bands at 7 k-points) and 15 s (bands at 49 k-points) on 4 vCPUs (Intel Xeon).", "Together these used 4.7 vCPU-minutes."]}}